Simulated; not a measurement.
{"formula": "Ca3Au8Sb", "space_group": "R3m", "property": "Mössbauer parameters", "of": {"nucleus": "121Sb"}, "method": {"name": "r²SCAN", "program": "dft", "known_error": "In our tests its isomer shifts missed 16 measured ones by 0.5 mm/s on average, and its quadrupole couplings missed 83 measured ones of various elements, three of them Sb's, by 10% in the median."}, "notes": ["The parameters are for atoms at rest. Velocities are for the γ ray of 37.13 keV. The coupling is eQVzz, for the ground level's tabulated quadrupole moment Q of −543 mb (Stone, IAEA, INDC(NDS)-0833, 2021).", "The isomer shift is against InSb, from the density at the nucleus by a straight line that is fitted to the measured shifts of 16 sites. In our tests that line put InSb itself at +0.47 mm/s, and not at zero. How well it ranks similar crystals hasn't been tested.", "Spin–orbit coupling is left out, which can move the gradients at and beside Au and Sb. In our tests it moved some heavy elements' by next to nothing, and Bi's in Bi₂Se₃ by over half."], "caution": "Some of these results are doubtful; see the notes after them.", "structure": {"cell": {"a": 5.6, "c": 27.998}, "sites": [["Ca", "3a", 0, 0, 0], ["Ca", "3a", 0, 0, 0.1297], ["Ca", "3a", 0, 0, 0.5161], ["Au", "3a", 0, 0, 0.32], ["Au", "3a", 0, 0, 0.8192], ["Au", "9b", 0.1648, 0.8352, 0.4057], ["Au", "9b", 0.1687, 0.8313, 0.9], ["Sb", "3a", 0, 0, 0.6364]], "relaxed_in": "r²SCAN", "starting_structure": "a calculated one from the Alexandria database"}, "values": {"sites": {"Sb": {"isomer_shift_mm_per_s": -2.89, "quadrupole_coupling_mm_per_s": -0.64, "Vzz_1e21_V_per_m2": 1.46, "asymmetry": 0, "Vzz_axis": "along c (towards a neighbouring Ca)"}}}, "ground_state": {"method": "r²SCAN", "program": "dft", "energy_above_hull_meV_per_atom": 104, "magnetic_order": "none"}, "notes_on_the_results": {"notes": ["At Sb, a coarser mesh of k-points changes the quadrupole coupling by 0.11 mm/s.", "By Löwdin's projections, Sb's valence shell holds 1.82 s and 3.84 p electrons, of which the p orbital along the axis of Vzz holds 1.28 electrons, and the two across it 1.28 each on average. These counts move charge from anions to cations, so they compare only between sites with like neighbours, and to about 0.03 electron. In our tests an imbalance of under 0.2 electron followed the gradient poorly. In a few test crystals an s electron was worth about −19 mm/s of shift, and a p electron +1."]}, "run_times": {"this_property": ["r²SCAN single point with electric field gradients (12 atoms, 864 k-points): 35 s on 16 vCPUs (Intel Xeon).", "r²SCAN single point with electric field gradients (12 atoms, 392 k-points): 66 s on 4 vCPUs (Intel Xeon).", "r²SCAN single point (12 atoms, 392 k-points): 1.8 min on 4 vCPUs (Intel Xeon).", "Together these used 21 vCPU-minutes."]}}